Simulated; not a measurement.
{"material": "GaAs/Hg₀.₅Mg₀.₅S₀.₈₇₅Te₀.₁₂₅ on Cd₀.₆₂₅Mg₀.₃₇₅S(110)", "family": "junctions between semiconductors of different families", "design": {"substrate": "Cd0.625Mg0.375S", "face": "110", "first": "GaAs", "second": "Hg0.5Mg0.5S0.875Te0.125"}, "junction": "GaAs/Hg₀.₅Mg₀.₅S₀.₈₇₅Te₀.₁₂₅ on Cd₀.₆₂₅Mg₀.₃₇₅S(110)", "substrate": "Cd0.625Mg0.375S", "face": "110", "method": "VASP. Each layer is strained to the substrate's lattice and relaxed in r²SCAN+rVV10. Its band edges are HSE06's, plus the shift that spin–orbit coupling gives the valence edge in r²SCAN. A superlattice of the two, relaxed in r²SCAN, lines them up. An alloy's conduction edge is the centre of its lowest unfolded valley. Its valence edge comes from the centre of its cell's three top levels, split again by the standard three-band formula, with its parents' calculated splitting under this strain and the cell's own strength of spin–orbit coupling.", "check_against_measurements": {"summary": "Against 14 measured junctions between families, the barrier for holes missed by 0.38 eV on average and by up to 0.75. Ten have germanium or its tin alloy as one side, six of them from one laboratory, and all ten steps came out too large in size. Only two join a III–V to a II–VI, and both came out about 0.2 eV too small. The other two, with silicon and copper chloride, came out 0.6 eV too small, and silicon-rich layers were left out of these rules after that was seen. Ten were measured on (001), where the offset depends on the interface's make-up, and all were calculated on (110). Barriers for electrons missed by 0.34 on average, their changes were no better than predicting none, and the gaps weren't scored.", "properties": {"barrier for holes": {"bar": "missed, with values 0.38 eV off on average against a bar of 0.34, though its error in a change is 0.17 where predicting no change has 0.49", "least_change_taken_as_resolved": "0.65 eV"}}, "failed": {"barrier for electrons": "an error in a change of 0.34 eV, against a bar of 0.17 and 0.33 for predicting no change"}}, "limits": "The atoms are at rest and the interfaces abrupt. Each layer is taken as coherent and uniform, whether or not it could be grown so. This method's gaps are mostly too small, by up to about 0.3 eV in cubic III–V compounds, 0.5 in cubic II–VI ones and 0.9 in ZnO, so it can close a narrow gap that is really open. Real interfaces between families mix and dope each other, which is left out. Against the centre of the top levels in cells of 256 atoms, in r²SCAN without spin–orbit coupling, an alloy's valence edge was mostly within 0.04 eV, but up to 0.12 too low in alloys of very unlike anions, whose highest, partly localised level lay up to 0.18 above it. The small cell also mixes the valleys, so the conduction edge can lie 0.3 eV above the cell's lowest level, and is then uncertain by about 0.1.", "definition": "A barrier is the step in energy that a carrier meets in passing from the first layer into the second, as the mean of the superlattice's two interfaces. For electrons it is the second layer's conduction edge less the first's, and for holes the first layer's valence edge less the second's.", "barriers_eV": {"HSE06": {"electrons": -0.123, "holes": 0.91}, "HSE06 with spin–orbit coupling": {"electrons": -0.123, "holes": 0.89}}, "alignment_as_calculated": "of type II, with electrons in the second layer and holes in the first, whose edges lie 0.75 eV apart, though its smaller barrier is near enough to zero for the method's error to change the type", "first_layer": {"material": "GaAs", "cell": "four atoms", "unstrained_a_by_Vegards_law_A": 5.651, "mean_strain_in_plane_percent": 2.32, "strain_along_growth_axis_percent": -1.14, "mean_tensile_stress_in_plane_GPa": 3.6, "mean_bond_lengths_A": {"Ga–As": 2.476}, "band_gap_eV": {"HSE06": 0.925, "HSE06 with spin–orbit coupling": 0.87}, "HSE06_valleys_above_conduction_edge_eV": {"Γ": [0.0], "L": [0.39, 0.39, 0.71, 0.71], "X": [1.0, 1.0, 0.93], "Δ": [0.94, 0.94, 0.98]}, "r2SCAN_splitting_of_top_two_valence_bands_eV": 0.204, "structure_before_relaxing": {"cell_A": [[4.088, 0.0, 0.0], [0.0, 5.782, 0.0], [0.0, 0.0, 3.941]], "symbols": ["Ga", "As", "Ga", "As"], "positions_A": [[0.0, 0.0, 0.985], [0.0, 1.446, 2.956], [2.044, 2.891, 2.956], [2.044, 4.336, 0.985]]}, "structure_after_relaxing": {"cell_A": [[4.088, 0.0, 0.0], [0.0, 5.782, 0.0], [0.0, 0.0, 3.95]], "symbols": ["Ga", "As", "Ga", "As"], "positions_A": [[0.0, -0.012, 0.988], [-0.0, 1.457, 2.963], [2.044, 2.879, 2.963], [2.044, 4.348, 0.988]]}}, "second_layer": {"material": "Hg0.5Mg0.5S0.875Te0.125", "cell": "one special quasirandom structure of 32 atoms", "unstrained_a_by_Vegards_law_A": 5.868, "mean_strain_in_plane_percent": -1.47, "strain_along_growth_axis_percent": 1.37, "mean_tensile_stress_in_plane_GPa": -1.0, "mean_bond_lengths_A": {"Hg–S": 2.567, "Hg–Te": 2.744, "Mg–S": 2.447, "Mg–Te": 2.717}, "band_gap_eV": {"HSE06": 1.712, "HSE06 with spin–orbit coupling": 1.637}, "HSE06_valleys_above_conduction_edge_eV": {"Γ": [0.0], "L": [1.55, 1.7, 1.33, 1.39], "X": [2.11, 2.13, 1.91], "Δ": [2.19, 2.22, 1.99]}, "splitting_of_top_two_valence_bands_from_its_parents_under_this_strain_eV": 0.075, "small_cells_own_highest_level_above_the_valence_edge_eV": 0.161, "structure_before_relaxing": {"cell_A": [[8.177, 0.0, 0.0], [0.0, 11.564, 0.0], [0.0, 0.0, 8.372]], "symbols": ["Hg", "S", "Hg", "S", "Mg", "S", "Hg", "S", "Hg", "S", "Mg", "Te", "Hg", "S", "Hg", "S", "Mg", "S", "Mg", "S", "Mg", "Te", "Hg", "S", "Hg", "S", "Mg", "S", "Mg", "S", "Mg", "S"], "positions_A": [[0.0, 0.0, 1.047], [0.0, 1.446, 3.14], [2.044, 2.891, 3.14], [2.044, 4.336, 1.047], [0.0, 0.0, 5.233], [0.0, 1.446, 7.326], [2.044, 2.891, 7.326], [2.044, 4.336, 5.233], [0.0, 5.782, 1.047], [0.0, 7.228, 3.14], [2.044, 8.673, 3.14], [2.044, 10.118, 1.047], [0.0, 5.782, 5.233], [0.0, 7.228, 7.326], [2.044, 8.673, 7.326], [2.044, 10.118, 5.233], [4.088, 0.0, 1.047], [4.088, 1.446, 3.14], [6.133, 2.891, 3.14], [6.133, 4.336, 1.047], [4.088, 0.0, 5.233], [4.088, 1.446, 7.326], [6.133, 2.891, 7.326], [6.133, 4.336, 5.233], [4.088, 5.782, 1.047], [4.088, 7.228, 3.14], [6.133, 8.673, 3.14], [6.133, 10.118, 1.047], [4.088, 5.782, 5.233], [4.088, 7.228, 7.326], [6.133, 8.673, 7.326], [6.133, 10.118, 5.233]]}, "structure_after_relaxing": {"cell_A": [[8.177, 0.0, 0.0], [0.0, 11.564, 0.0], [0.0, 0.0, 8.412]], "symbols": ["Hg", "S", "Hg", "S", "Mg", "S", "Hg", "S", "Hg", "S", "Mg", "Te", "Hg", "S", "Hg", "S", "Mg", "S", "Mg", "S", "Mg", "Te", "Hg", "S", "Hg", "S", "Mg", "S", "Mg", "S", "Mg", "S"], "positions_A": [[-0.089, 0.107, 0.989], [-0.102, 1.434, 3.234], [2.023, 2.841, 3.173], [2.011, 4.389, 1.108], [-0.037, -0.013, 5.236], [-0.09, 1.418, 7.239], [1.905, 3.016, 7.39], [2.093, 4.405, 5.232], [-0.006, 5.976, 1.014], [-0.064, 7.282, 3.196], [2.024, 8.437, 3.396], [2.109, 10.033, 1.193], [-0.045, 5.776, 5.264], [-0.057, 7.312, 7.296], [2.15, 8.701, 7.216], [2.005, 10.153, 5.113], [4.362, -0.002, 1.275], [4.215, 1.443, 3.196], [6.159, 2.939, 3.169], [6.179, 4.339, 1.15], [4.12, -0.177, 5.018], [4.036, 1.267, 7.329], [6.084, 3.076, 7.373], [6.062, 4.336, 5.155], [4.105, 5.868, 1.074], [4.127, 7.231, 3.281], [6.127, 8.667, 3.174], [6.118, 9.935, 1.068], [4.119, 5.773, 5.246], [4.214, 7.159, 7.262], [6.108, 8.723, 7.321], [6.161, 10.052, 5.217]]}}, "superlattice_before_relaxing": {"cell_A": [[8.177, 0.0, 0.0], [0.0, 11.564, 0.0], [0.0, 0.0, 32.626]], "symbols": ["Ga", "As", "Ga", "As", "Ga", "As", "Ga", "As", "Ga", "As", "Ga", "As", "Ga", "As", "Ga", "As", "Ga", "As", "Ga", "As", "Ga", "As", "Ga", "As", "Ga", "As", "Ga", "As", "Ga", "As", "Ga", "As", "Ga", "As", "Ga", "As", "Ga", "As", "Ga", "As", "Ga", "As", "Ga", "As", "Ga", "As", "Ga", "As", "Ga", "As", "Ga", "As", "Ga", "As", "Ga", "As", "Ga", "As", "Ga", "As", "Ga", "As", "Ga", "As", "Hg", "S", "Hg", "S", "Mg", "S", "Hg", "S", "Hg", "S", "Mg", "Te", "Hg", "S", "Hg", "S", "Mg", "S", "Mg", "S", "Mg", "Te", "Hg", "S", "Hg", "S", "Mg", "S", "Mg", "S", "Mg", "S", "Hg", "S", "Hg", "S", "Mg", "S", "Hg", "S", "Hg", "S", "Mg", "Te", "Hg", "S", "Hg", "S", "Mg", "S", "Mg", "S", "Mg", "Te", "Hg", "S", "Hg", "S", "Mg", "S", "Mg", "S", "Mg", "S"], "positions_A": [[8.177, 11.552, 0.988], [8.177, 1.457, 2.963], [2.044, 2.879, 2.963], [2.044, 4.348, 0.988], [8.177, 11.552, 4.938], [8.177, 1.457, 6.913], [2.044, 2.879, 6.913], [2.044, 4.348, 4.938], [8.177, 11.552, 8.888], [8.177, 1.457, 10.863], [2.044, 2.879, 10.863], [2.044, 4.348, 8.888], [8.177, 11.552, 12.838], [8.177, 1.457, 14.814], [2.044, 2.879, 14.814], [2.044, 4.348, 12.838], [8.177, 5.77, 0.988], [8.177, 7.239, 2.963], [2.044, 8.661, 2.963], [2.044, 10.13, 0.988], [8.177, 5.77, 4.938], [8.177, 7.239, 6.913], [2.044, 8.661, 6.913], [2.044, 10.13, 4.938], [8.177, 5.77, 8.888], [8.177, 7.239, 10.863], [2.044, 8.661, 10.863], [2.044, 10.13, 8.888], [8.177, 5.77, 12.838], [8.177, 7.239, 14.814], [2.044, 8.661, 14.814], [2.044, 10.13, 12.838], [4.088, 11.552, 0.988], [4.088, 1.457, 2.963], [6.133, 2.879, 2.963], [6.133, 4.348, 0.988], [4.088, 11.552, 4.938], [4.088, 1.457, 6.913], [6.133, 2.879, 6.913], [6.133, 4.348, 4.938], [4.088, 11.552, 8.888], [4.088, 1.457, 10.863], [6.133, 2.879, 10.863], [6.133, 4.348, 8.888], [4.088, 11.552, 12.838], [4.088, 1.457, 14.814], [6.133, 2.879, 14.814], [6.133, 4.348, 12.838], [4.088, 5.77, 0.988], [4.088, 7.239, 2.963], [6.133, 8.661, 2.963], [6.133, 10.13, 0.988], [4.088, 5.77, 4.938], [4.088, 7.239, 6.913], [6.133, 8.661, 6.913], [6.133, 10.13, 4.938], [4.088, 5.77, 8.888], [4.088, 7.239, 10.863], [6.133, 8.661, 10.863], [6.133, 10.13, 8.888], [4.088, 5.77, 12.838], [4.088, 7.239, 14.814], [6.133, 8.661, 14.814], [6.133, 10.13, 12.838], [8.088, 0.107, 16.79], [8.075, 1.434, 19.035], [2.023, 2.841, 18.975], [2.011, 4.389, 16.909], [8.14, 11.551, 21.037], [8.087, 1.418, 23.04], [1.905, 3.016, 23.191], [2.093, 4.405, 21.033], [8.171, 5.976, 16.815], [8.113, 7.282, 18.997], [2.024, 8.437, 19.197], [2.109, 10.033, 16.994], [8.132, 5.776, 21.065], [8.12, 7.312, 23.097], [2.15, 8.701, 23.017], [2.005, 10.153, 20.914], [4.362, 11.562, 17.076], [4.215, 1.443, 18.997], [6.159, 2.939, 18.97], [6.179, 4.339, 16.951], [4.12, 11.387, 20.819], [4.036, 1.267, 23.13], [6.084, 3.076, 23.174], [6.062, 4.336, 20.956], [4.105, 5.868, 16.875], [4.127, 7.231, 19.082], [6.127, 8.667, 18.975], [6.118, 9.935, 16.87], [4.119, 5.773, 21.047], [4.214, 7.159, 23.063], [6.108, 8.723, 23.122], [6.161, 10.052, 21.018], [8.088, 0.107, 25.202], [8.075, 1.434, 27.447], [2.023, 2.841, 27.387], [2.011, 4.389, 25.321], [8.14, 11.551, 29.45], [8.087, 1.418, 31.452], [1.905, 3.016, 31.603], [2.093, 4.405, 29.445], [8.171, 5.976, 25.227], [8.113, 7.282, 27.41], [2.024, 8.437, 27.609], [2.109, 10.033, 25.406], [8.132, 5.776, 29.477], [8.12, 7.312, 31.509], [2.15, 8.701, 31.429], [2.005, 10.153, 29.326], [4.362, 11.562, 25.488], [4.215, 1.443, 27.409], [6.159, 2.939, 27.382], [6.179, 4.339, 25.363], [4.12, 11.387, 29.231], [4.036, 1.267, 31.542], [6.084, 3.076, 31.587], [6.062, 4.336, 29.368], [4.105, 5.868, 25.288], [4.127, 7.231, 27.494], [6.127, 8.667, 27.387], [6.118, 9.935, 25.282], [4.119, 5.773, 29.459], [4.214, 7.159, 31.475], [6.108, 8.723, 31.534], [6.161, 10.052, 29.43]]}, "superlattice_after_relaxing": {"cell_A": [[8.177, 0.0, 0.0], [0.0, 11.564, 0.0], [0.0, 0.0, 32.626]], "symbols": ["Ga", "As", "Ga", "As", "Ga", "As", "Ga", "As", "Ga", "As", "Ga", "As", "Ga", "As", "Ga", "As", "Ga", "As", "Ga", "As", "Ga", "As", "Ga", "As", "Ga", "As", "Ga", "As", "Ga", "As", "Ga", "As", "Ga", "As", "Ga", "As", "Ga", "As", "Ga", "As", "Ga", "As", "Ga", "As", "Ga", "As", "Ga", "As", "Ga", "As", "Ga", "As", "Ga", "As", "Ga", "As", "Ga", "As", "Ga", "As", "Ga", "As", "Ga", "As", "Hg", "S", "Hg", "S", "Mg", "S", "Hg", "S", "Hg", "S", "Mg", "Te", "Hg", "S", "Hg", "S", "Mg", "S", "Mg", "S", "Mg", "Te", "Hg", "S", "Hg", "S", "Mg", "S", "Mg", "S", "Mg", "S", "Hg", "S", "Hg", "S", "Mg", "S", "Hg", "S", "Hg", "S", "Mg", "Te", "Hg", "S", "Hg", "S", "Mg", "S", "Mg", "S", "Mg", "Te", "Hg", "S", "Hg", "S", "Mg", "S", "Mg", "S", "Mg", "S"], "positions_A": [[8.111, 11.639, 0.94], [8.167, 1.619, 2.883], [2.035, 3.044, 2.957], [2.018, 4.577, 1.037], [8.174, 11.726, 4.894], [8.175, 1.624, 6.887], [2.044, 3.045, 6.936], [2.045, 4.497, 4.948], [8.174, 11.72, 8.867], [8.177, 1.618, 10.849], [2.043, 3.047, 10.898], [2.041, 4.518, 8.912], [8.171, 11.725, 12.836], [8.15, 1.687, 14.753], [2.081, 2.988, 14.855], [2.044, 4.51, 12.893], [8.168, 5.962, 1.007], [8.165, 7.415, 2.979], [2.035, 8.797, 3.023], [2.024, 10.306, 1.122], [8.176, 5.914, 4.93], [8.175, 7.404, 6.894], [2.043, 8.828, 6.922], [2.046, 10.306, 4.959], [8.174, 5.942, 8.872], [8.177, 7.41, 10.842], [2.04, 8.839, 10.866], [2.041, 10.298, 8.891], [8.165, 5.914, 12.791], [8.157, 7.401, 14.718], [2.045, 8.727, 14.702], [2.048, 10.316, 12.838], [4.143, 11.559, 1.109], [4.094, 1.631, 2.943], [6.138, 3.05, 2.978], [6.156, 4.555, 1.043], [4.088, 11.736, 4.936], [4.088, 1.625, 6.921], [6.13, 3.045, 6.935], [6.129, 4.505, 4.957], [4.087, 11.714, 8.89], [4.083, 1.618, 10.863], [6.129, 3.031, 10.886], [6.132, 4.515, 8.91], [4.09, 11.756, 12.865], [4.098, 1.583, 14.868], [6.079, 3.02, 14.825], [6.126, 4.511, 12.862], [4.096, 5.91, 0.949], [4.095, 7.41, 2.917], [6.14, 8.847, 2.96], [6.141, 10.16, 0.915], [4.087, 5.927, 4.898], [4.087, 7.403, 6.881], [6.131, 8.831, 6.916], [6.127, 10.306, 4.94], [4.088, 5.941, 8.866], [4.083, 7.413, 10.841], [6.131, 8.832, 10.897], [6.132, 10.293, 8.906], [4.093, 5.914, 12.789], [4.103, 7.383, 14.736], [6.125, 8.797, 14.836], [6.124, 10.313, 12.888], [8.101, 0.176, 16.795], [8.076, 1.29, 19.156], [2.046, 2.653, 18.996], [2.055, 4.158, 16.866], [8.138, 11.336, 21.076], [8.095, 1.222, 23.065], [1.92, 2.825, 23.149], [2.089, 4.255, 21.021], [8.177, 5.796, 16.695], [8.127, 7.093, 18.948], [2.028, 8.275, 19.156], [2.093, 9.979, 16.982], [8.129, 5.648, 21.055], [8.123, 7.143, 23.117], [2.158, 8.538, 23.025], [2.01, 9.962, 20.901], [4.324, 11.579, 16.906], [4.229, 1.251, 18.98], [6.151, 2.762, 18.968], [6.13, 4.126, 16.885], [4.129, 11.184, 20.785], [4.052, 1.076, 23.098], [6.097, 2.897, 23.137], [6.061, 4.189, 20.935], [4.099, 5.848, 16.778], [4.123, 7.061, 19.111], [6.13, 8.467, 18.967], [6.113, 9.903, 16.899], [4.114, 5.614, 21.073], [4.217, 6.987, 23.09], [6.111, 8.541, 23.123], [6.165, 9.85, 21.008], [8.096, -0.071, 25.237], [8.073, 1.255, 27.485], [2.023, 2.666, 27.349], [2.016, 4.203, 25.288], [8.152, 11.334, 29.449], [8.159, 1.182, 31.512], [1.904, 2.983, 31.686], [2.091, 4.232, 29.399], [8.173, 5.792, 25.246], [8.112, 7.098, 27.436], [2.026, 8.241, 27.634], [2.113, 9.847, 25.432], [8.139, 5.603, 29.525], [8.146, 7.147, 31.624], [2.111, 8.804, 31.714], [2.001, 9.931, 29.363], [4.356, 11.387, 25.473], [4.216, 1.254, 27.405], [6.156, 2.756, 27.377], [6.183, 4.142, 25.349], [4.096, 11.166, 29.197], [4.055, 1.206, 31.431], [6.193, 2.981, 31.672], [6.064, 4.167, 29.352], [4.115, 5.678, 25.31], [4.132, 7.046, 27.52], [6.126, 8.47, 27.348], [6.113, 9.762, 25.27], [4.109, 5.588, 29.485], [4.13, 7.05, 31.52], [6.111, 8.542, 31.452], [6.157, 9.861, 29.375]]}, "run_times": ["r²SCAN+rVV10 relaxation of a strained layer in VASP, 2 runs (4 to 32 atoms): 79 to 2,519 s each on 16 vCPUs (AMD EPYC).", "r²SCAN and HSE06 levels of a strained layer in VASP, 2 runs (4 to 32 atoms): 159 to 1,217 s each on 16 vCPUs (AMD EPYC, Intel Xeon).", "r²SCAN levels of a strained layer, without and with spin–orbit coupling, in VASP, 2 runs (4 to 32 atoms): 49 to 473 s each on 16 vCPUs (AMD EPYC).", "r²SCAN relaxation of the superlattice in VASP, 2 runs (128 atoms): 4,231 to 4,471 s each on 60 vCPUs (AMD EPYC, Intel Xeon)."]}